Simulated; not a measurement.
{"formula": "NiW3(PO4)6", "space_group": "P1", "property": "band gap", "method": {"name": "HSE06, without phonons or spin–orbit coupling", "program": "dft", "known_error": "In our tests on 44 magnetic insulators of 3d metals, HSE06 missed the measured gap, mostly an edge of absorption, by 0.7 eV on average, and was usually too wide."}, "notes": ["Those differ slightly, which adds to the error of any difference between the runs, and can by itself fail a check.", "The least direct gap is taken within one spin.", "HSE06's band edges were sought on its k-mesh, at points where the ground state's bands lie at or near their edges, and where its own levels pointed to a narrower gap. So a place that symmetry doesn't fix is usually taken from those bands, and is only rough.", "Spin–orbit coupling, which is left out, may change this gap.", "An atomic sphere holds only a third to three quarters of a 4d or 5d ion's spin.", "Coordinates of k are in the reciprocal axes of the conventional cell.", "The remaining notes are on the crystal's structure and ground state.", "The gap in r²SCAN+U may be too narrow, but a U on Mo or W can also open a gap in a crystal that is really a metal.", "The magnetic orders were compared without spin–orbit coupling, which is strong on W, and can change which is lowest.", "r²SCAN+U can choose the wrong magnetic order, or give one to a crystal that really has none.", "With a U, an order of the d orbitals can distort a crystal far more than it really does."], "caution": "Some of these results are doubtful; see the notes after them.", "structure": {"cell": {"a": 8.525, "b": 8.54, "c": 8.804, "alpha": 90.23, "beta": 118.53, "gamma": 119.93}, "sites": [["Ni", "1a", 0, 0, 0], ["W", "1a", 0.0025, 0.5053, 0.4963], ["W", "1a", 0.4221, 0.7126, 0.1411], ["W", "1a", 0.4276, 0.2123, 0.6481], ["P", "1a", 0.2086, 0.3844, 0.3141], ["P", "1a", 0.2123, 0.3237, 0.8211], ["P", "1a", 0.4906, 0.1113, 0.311], ["P", "1a", 0.4957, 0.8892, 0.8198], ["P", "1a", 0.9284, 0.8236, 0.3158], ["P", "1a", 0.9356, 0.6071, 0.8288], ["O", "1a", 0.0416, 0.2105, 0.1546], ["O", "1a", 0.0464, 0.1642, 0.8378], ["O", "1a", 0.0938, 0.4595, 0.3538], ["O", "1a", 0.1016, 0.5891, 0.9924], ["O", "1a", 0.1198, 0.3749, 0.6494], ["O", "1a", 0.1376, 0.989, 0.5017], ["O", "1a", 0.2818, 0.7511, 0.6348], ["O", "1a", 0.326, 0.1236, 0.1552], ["O", "1a", 0.3353, 0.3474, 0.4927], ["O", "1a", 0.3651, 0.281, 0.8062], ["O", "1a", 0.3735, 0.5112, 0.9881], ["O", "1a", 0.3869, 0.5544, 0.3025], ["O", "1a", 0.4496, 0.8606, 0.9699], ["O", "1a", 0.4559, 0.9115, 0.2783], ["O", "1a", 0.492, 0.1414, 0.488], ["O", "1a", 0.5277, 0.0861, 0.8005], ["O", "1a", 0.6751, 0.8813, 0.8463], ["O", "1a", 0.7102, 0.4386, 0.7875], ["O", "1a", 0.7192, 0.2543, 0.3582], ["O", "1a", 0.7412, 0.8335, 0.2858], ["O", "1a", 0.8787, 0.6311, 0.3488], ["O", "1a", 0.9277, 0.5435, 0.6581], ["O", "1a", 0.9626, 0.7913, 0.8459], ["O", "1a", 0.969, 0.8418, 0.1692]], "relaxed_in": "r²SCAN+U (U = 2.4 eV on Ni and 3 eV on W)", "starting_structure": "a calculated one from the Materials Project"}, "values": {"band_gap_eV": 1.2, "gap_type": "indirect", "valence_top_at": "zone-boundary point k = (0.5, −0.5, 0)", "conduction_bottom_at": "Γ", "least_direct_gap_eV": 1.24, "least_direct_gap_at": "near k = (0.33, 0, 0)", "band_gap_with_spin_orbit_eV": null, "sizes_of_the_largest_moments_within_atomic_spheres_μB": {"Ni": 1.76, "W": 0.43}}, "ground_state": {"method": "r²SCAN+U", "program": "dft", "energy_above_hull_meV_per_atom": 20, "band_gap_eV": 1.23, "band_gap_with_spin_orbit_eV": 1.11, "magnetic_order": "ferrimagnetic", "kind_of_order_is_decided_in_this_method": false}, "notes_on_the_results": {"notes": ["Both edges belong to the spin of the negative moments.", "HSE06 can hold up moments and open a false gap in a compound of a 4d or 5d metal that is really a metal, as many ruthenates and molybdates are.", "HSE06 with spin–orbit coupling isn't set up here for magnets. The change that the coupling makes in r²SCAN+U would leave a gap of 1.08 eV, but what it does to this partly filled shell there needn't hold in HSE06.", "The remaining notes are on the crystal's structure and ground state.", "The crystal's relaxation began in space group R3 with 34 atoms in the primitive cell, and didn't keep that symmetry."]}, "run_times": {"this_property": ["HSE06 single point with band energies (34 atoms, 3×3×3 k-mesh, bands at 8 k-points, spin-polarised): 2.9 min on 32 vCPUs (AMD EPYC).", "PBEsol+U single point, 2 runs (34 atoms, 8 k-points, spin-polarised): 29 to 35 s each on 4 vCPUs (AMD EPYC).", "PBEsol+U search for the lowest filling of the orbitals (34 atoms, 8 k-points, spin-polarised, light settings): 3.2 min on 4 vCPUs (AMD EPYC).", "HSE06 single point with band energies (34 atoms, 3×3×3 k-mesh, bands at 8 k-points, spin-polarised): 12 min on 32 vCPUs (AMD EPYC).", "Together these used 8.0 vCPU-hours."]}}